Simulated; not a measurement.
{"formula": "NaTlCl4", "space_group": "I4_1/a", "property": "Bader charges", "method": {"name": "r²SCAN+rVV10, with Bader's analysis of the density", "program": "our DFT code", "known_error": "In our tests on over 100 crystals, our DFT code's and VASP's mean charges of an element differed by 0.01 e in the median, and by about 0.3 e at most, in perchlorates, where our DFT code's match a calculation with all the electrons."}, "notes": ["A Bader charge is not an oxidation state: in a salt it's usually smaller, and in an alloy it also counts how the atoms share the space.", "Our own script averages the atoms' charges, and gives any maximum of the density on a bond between two like atoms of a non-metal or metalloid to those atoms.", "The values leave out spin–orbit coupling.", "The remaining notes are on the crystal's structure and ground state.", "The gap of a halide in r²SCAN+rVV10 is typically 25 to 35% too narrow, by our tests."], "caution": "The crystal's structure or ground state is in some doubt; see the notes after the results.", "structure": {"origin_choice": 2, "cell": {"a": 6.544, "c": 14.492}, "sites": [["Na", "4a", 0, 0.25, 0.125], ["Tl", "4b", 0, 0.25, 0.625], ["Cl", "16f", 0.1907, 0.0132, 0.2887]], "relaxed_in": "r²SCAN+rVV10", "starting_structure": "a calculated one from the Alexandria database"}, "values": {"mean_charges_e": {"Na": 0.9, "Tl": 1.37, "Cl": -0.57}, "mean_basin_volumes_Å3": {"Na": 9.7, "Tl": 19.7, "Cl": 31.2}}, "ground_state": {"method": "r²SCAN+rVV10", "program": "our DFT code", "energy_above_hull_meV_per_atom": 10, "magnetic_order": "none"}, "notes_on_the_results": {"notes": ["The remaining notes are on the crystal's structure and ground state.", "Learned potentials relaxed some other structures of this formula and put them higher, and DFT didn't calculate them, so one may still be lower."]}, "run_times": {"this_property": ["Our DFT code, r²SCAN+rVV10 single point with Bader charges (12 atoms, 128 k-points): 18 s on 4 vCPUs (Intel Xeon)."]}}